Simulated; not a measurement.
{"formula": "Sc2TeS2", "space_group": "Immm", "property": "lattice thermal conductivity", "of": {"temperature_K": 300}, "method": {"name": "the phonons' Boltzmann equation with three-phonon, four-phonon and isotope scattering, and wave-like tunnelling between branches, on forces from r²SCAN+rVV10", "program": "The DFT code, phono3py 4.13 and FourPhonon 1.3, with our own scripts for the force constants", "known_error": "In our test of r²SCAN near 300 K on 44 crystals that are bonded in three dimensions, it lay typically 13% above single crystals' measured values and 50% above polycrystals', and one in ten was off by a factor of 2."}, "notes": ["Te and S are ordered here on sites with like surroundings, over which a real sample may mix them at random. The conductivity is the ordered model's. Scattering by disorder is left out, so the disordered alloy's may be several times lower, above all where it mixes unlike masses.", "The conductivity is a mean over directions, for the perfect lattice as it is at 0 K, whether or not that survives to this temperature.", "The force constants were fitted to the forces in 138 randomly displaced supercells, with Born charges found by perturbation theory with r²SCAN.", "The strongest bonds set the cubic forces' share, which says little of a loosely held atom.", "The carriers' medians are weighted by the heat that each mode carries, and that of the free path needn't be the product of the other two. These medians follow whichever modes still carry the heat, so more scattering can raise them.", "Branches are counted from the lowest at each wavevector.", "The phonons' mesh has 2,850 wavevectors, and a listed mode's share of the heat is that of all its equivalent wavevectors together. The modes nearest Γ also stand for the longer waves that the mesh misses, so their shares, and those of the lowest frequencies, depend on the mesh. The four-phonon rates are sampled at random, so the lifetime and share of a mode that is scattered mostly that way can be far off.", "Tunnelling between branches is in the conductivity, and is left out of the shares of the heat and of the medians.", "The grains' walls are taken to scatter every phonon. The values by axis within one grain have the bulk crystal's tunnelling.", "Wavevectors q are in the reciprocal axes of the conventional cell.", "The values leave out spin–orbit coupling.", "The remaining notes are on the crystal's structure and ground state.", "Without spin–orbit coupling, a narrow gap in r²SCAN+rVV10 of a compound of Sb, Te, Hg or Tl can be too wide as well as too narrow."], "values": {"conductivity_W_per_m_K": 7.1, "conductivity_by_axis_W_per_m_K": {"a": 7.8, "b": 8.0, "c": 5.6}, "isotopically_pure_conductivity_W_per_m_K": 7.3, "conductivity_in_100_nm_grains_W_per_m_K": 4.2, "conductivity_by_axis_within_one_100_nm_grain_W_per_m_K": {"a": 4.7, "b": 5.2, "c": 2.8}, "frequency_below_which_heat_is_carried_in_100_nm_grains_cm-1": {"50%": 89, "90%": 210}, "percent_of_heat_by_the_lowest_three_branches_in_100_nm_grains": 54, "lattice_thermal_diffusivity_mm2_per_s": 4.7, "isochoric_heat_capacity_MJ_per_m3_K": 1.53, "heat_carriers": {"median_free_path_nm": 28, "median_speed_km_per_s": 2.7, "median_lifetime_ps": 12, "percent_of_heat_capacity_that_carries_half_the_heat": 1.9}, "frequency_below_which_heat_is_carried_cm-1": {"50%": 63, "90%": 183}, "percent_of_heat_by_frequency_cm-1": {"0 to 25": 29, "25 to 50": 14, "50 to 75": 15, "75 to 100": 15, "100 to 125": 6, "125 to 150": 5, "150 to 175": 4, "175 to 200": 3, "200 to 225": 2, "225 to 250": 0, "over 250": 5}, "percent_of_heat_by_branch": {"1": 15, "2": 32, "3": 24, "4": 11, "5": 4, "6": 2, "7 to 15": 12}, "modes_that_carry_the_most_heat": [{"branch": 2, "at": "q = (0, 1/15, 0)", "equivalent_wavevectors": 2, "frequency_cm-1": 13, "speed_km_per_s": 3.0, "lifetime_ps": 1000, "percent_of_heat": 4.9}, {"branch": 2, "at": "q = (1/19, 0, 1/5)", "equivalent_wavevectors": 4, "frequency_cm-1": 19, "speed_km_per_s": 2.7, "lifetime_ps": 520, "percent_of_heat": 4.2}, {"branch": 3, "at": "q = (1/19, 0, 0)", "equivalent_wavevectors": 2, "frequency_cm-1": 25, "speed_km_per_s": 5.4, "lifetime_ps": 200, "percent_of_heat": 3.2}, {"branch": 1, "at": "q = (0, 1/15, 0)", "equivalent_wavevectors": 2, "frequency_cm-1": 9, "speed_km_per_s": 2.2, "lifetime_ps": 1000, "percent_of_heat": 2.8}, {"branch": 1, "at": "q = (1/19, 0, 0)", "equivalent_wavevectors": 2, "frequency_cm-1": 14, "speed_km_per_s": 2.9, "lifetime_ps": 550, "percent_of_heat": 2.6}, {"branch": 3, "at": "q = (0, 0, 1/5)", "equivalent_wavevectors": 2, "frequency_cm-1": 24, "speed_km_per_s": 4.4, "lifetime_ps": 180, "percent_of_heat": 2.5}, {"branch": 1, "at": "q = (0, 0, 1/5)", "equivalent_wavevectors": 2, "frequency_cm-1": 12, "speed_km_per_s": 2.1, "lifetime_ps": 620, "percent_of_heat": 2.0}, {"branch": 1, "at": "q = (1/19, 1/15, 1/5)", "equivalent_wavevectors": 8, "frequency_cm-1": 22, "speed_km_per_s": 2.5, "lifetime_ps": 150, "percent_of_heat": 1.9}], "heat_capacity_weighted_anharmonic_linewidth_percent_of_frequency": 3.3, "that_linewidth_without_four_phonon_scattering_percent": 1.3, "cubic_forces_at_classical_thermal_displacements_percent_of_harmonic": 18, "four_phonon_percent_of_heat_carrying_phonons_scattering": 19, "tunnelling_percent_of_conductivity": 2}, "structure": {"cell": {"a": 3.9, "b": 5.079, "c": 12.531}, "sites": [["Sc", "4i", 0, 0, 0.1707], ["Te", "2b", 0, 0.5, 0.5], ["S", "4j", 0.5, 0, 0.3044]], "relaxed_in": "r²SCAN+rVV10", "starting_structure": "a calculated one, made by putting other elements into a structure from the Materials Project or the Crystallography Open Database and relaxing it with the learned potential PET-OMat"}, "ground_state": {"method": "r²SCAN+rVV10", "program": "dft", "energy_above_hull_meV_per_atom": 25, "magnetic_order": "none"}, "notes_on_the_results": {"notes": ["The conductivity would be 36% higher without four-phonon scattering, and 1% higher in the relaxation-time approximation.", "Our own correction for the longest sound waves, which phono3py's mesh samples poorly, gives 11% of the conductivity.", "Tunnelling isn't calculated again for the mean values without four-phonon scattering, with one isotope of each element and in grains, but is held at 0.16 W/(m K).", "By the fitted force constants, the lowest optical mode at Γ is 53 cm⁻¹, moving the atoms mostly along b, with 55% of its kinetic energy on Te, 29% on Sc and 16% on S; and the lowest mode of the waves that double the cell, at q = (1/2, 1/2, 0), is 23 cm⁻¹, moving the atoms mostly along b, with 100% of its kinetic energy on Te. Under 40 cm⁻¹ the fit can be off by tens of cm⁻¹, and can hide a weak instability.", "A separate calculation of its harmonic spectrum, by frozen waves, found no imaginary mode at its own wavevectors."]}, "run_times": {"this_property": ["Drawing of randomly displaced supercells: 1 s on 4 vCPUs (Intel Xeon).", "r²SCAN+rVV10 single point, 58 runs: from 6 s (20 atoms, 20 k-points) to 29 s (30 atoms, 3×3×3 k-mesh) on 16 vCPUs (AMD EPYC), summing to 12 min.", "r²SCAN+rVV10 single point, 84 runs: from 13 s (20 atoms, 12 k-points) to 30 s (30 atoms, 2×2×2 k-mesh) on 4 vCPUs (AMD EPYC), summing to 29 min.", "r²SCAN DFPT permittivity and Born charges with their ground state (5 atoms, 144 k-points, 576-point k-mesh for the density and further k-points of its own for the field's response): 72 s on 4 vCPUs (AMD EPYC).", "phono3py and FourPhonon, phonon Boltzmann transport with three-phonon scattering and randomly sampled four-phonon processes, after a fit of force constants to given forces (5 atoms, 2,850 three-phonon q-points): 6.0 min on 16 vCPUs (Intel Xeon).", "Together these used 6.7 vCPU-hours."]}}